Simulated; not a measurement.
{"material": "amorphous Si₀.₈Ti₀.₂O₁.₂₂N₀.₅₂ on 4H-SiC", "family": "amorphous insulators on GaN and silicon carbide", "design": {"channel": "4H-SiC", "host": "Si", "guest": "Ti", "share": 0.2, "nitrogen": 0.3}, "what": "one cell of amorphous Si₀.₈Ti₀.₂O₁.₂₂N₀.₅₂", "formula": "Ti9N24O54Si36", "method": "Quenched from the melt with the learned potential PET-MAD, which also gave the vibrations, and relaxed with its cell in r²SCAN (our DFT code). The gap with vibrations is from one snapshot, so its difference from the gap at rest is noisy. A gap is at Γ. It passes over one filled level for every 20 anions, and up to as many empty ones that are spread over fewer than ten atoms. The optical permittivity is from r²SCAN in VASP.", "check_against_measurements": {"summary": "Barriers for holes were compared with 18 photoemission values from three groups, mostly of simple oxides on GaN. A change of insulator within one group's values was 0.63 eV off, against 1.03 eV for predicting no change, but among the metal oxides alone it was hardly better than predicting no change. Barriers for electrons failed the same check (1.6 eV off, no better than no change), and oxynitrides, the interface's own dipole and the other properties are unchecked.", "properties": {"barrier for holes": {"bar": "missed, with an error in a change of 0.63 eV, where 0.5 was allowed and predicting no change gives 1.03", "least_change_taken_as_resolved": "0.65 eV"}}, "failed": {"barrier for electrons": "an error in a change of 1.63 eV, against a bar of 0.50 and 1.60 for predicting no change"}}, "known_limit": "Against 12 measured cases on GaN and SiC, ten of this method's conduction edges were within about 0.8 eV, as often high as low. MgO's was about 3 eV too low, and that of an oxide of Al and Ti 1.5 eV too high. So a change in the barrier for electrons between insulators was no better than predicting none.", "caveats": ["By our own rule, a cell is partly crystallised if its cations' strongest Bragg peak is over half a perfect crystal's. Glassy ones have 0.15 to 0.4 of it, and some lie between.", "The hybrid's gaps of these glasses can miss those of real films by about 2 eV either way. Silica's is 9.9 eV against a measured 8.9 (Afanas'ev and Stesmans, 2000), and MgO's barriers on GaN are 2.3 eV for holes and 0.1 for electrons, against a measured 1.2 and 2.8 (Supardan and colleagues, 2019)."], "quench_ps": 13.8, "partly_crystallised": false, "density_g_cm3": 2.507, "optical_permittivity_zz": 2.965, "gap_ev": {"r2scan": 2.766, "hse06": 3.898, "dielectric_dependent_pbe0": 5.482, "dielectric_dependent_pbe0_with_vibrations": 5.078}, "cations": {"Si": {"anions_around": 4.028, "median_bond_angstrom": 1.657}, "Ti": {"anions_around": 4.889, "median_bond_angstrom": 1.921}}, "largest_force_left_ev_angstrom": 0.021, "structure_from_learned_potential": {"lattice_angstrom": [[12.06, 0.0, 0.0], [0.0, 12.06, 0.0], [0.0, 0.0, 12.06]], "sites_fractional": [["O", 0.6574, 0.0635, 0.0655], ["O", 0.4218, 0.2848, 0.5815], ["N", 0.7035, 0.8273, 0.2936], ["O", 0.9956, 0.3933, 0.3451], ["N", 0.0619, 0.5714, 0.2041], ["O", 0.5653, 0.8372, 0.4593], ["O", 0.0677, 0.847, 0.7631], ["Si", 0.5356, 0.2491, 0.6393], ["N", 0.8359, 0.4478, 0.1755], ["O", 0.5006, 0.1988, 0.4074], ["O", 0.6799, 0.4607, 0.3308], ["N", 0.6797, 0.6416, 0.4626], ["N", 0.0934, 0.5289, 0.7385], ["N", 0.4621, 0.702, 0.0881], ["Si", 0.2073, 0.5704, 0.5109], ["O", 0.2664, 0.4562, 0.8194], ["Si", 0.5646, 0.8154, 0.775], ["Si", 0.551, 0.7789, 0.9981], ["O", 0.3327, 0.1073, 0.3054], ["Ti", 0.1372, 0.2036, 0.7914], ["O", 0.0864, 0.8342, 0.1686], ["Si", 0.4394, 0.3136, 0.4507], ["Ti", 0.3638, 0.8341, 0.11], ["Si", 0.717, 0.5118, 0.2128], ["Si", 0.7577, 0.1744, 0.8226], ["O", 0.9306, 0.3305, 0.0109], ["Si", 0.1752, 0.9211, 0.7337], ["O", 0.2908, 0.8312, 0.9851], ["N", 0.0909, 0.4707, 0.9649], ["Si", 0.9803, 0.8768, 0.1013], ["Si", 0.0381, 0.3366, 0.9315], ["Si", 0.17, 0.5414, 0.8639], ["O", 0.8333, 0.8592, 0.569], ["O", 0.989, 0.856, 0.9682], ["Ti", 0.7299, 0.1226, 0.6117], ["O", 0.2361, 0.143, 0.5032], ["Si", 0.8534, 0.976, 0.5036], ["N", 0.4945, 0.4478, 0.4395], ["O", 0.4129, 0.5242, 0.2344], ["O", 0.1783, 0.6954, 0.5516], ["Si", 0.2861, 0.0391, 0.5657], ["N", 0.7868, 0.2749, 0.7209], ["Si", 0.7979, 0.5875, 0.5319], ["N", 0.5636, 0.1178, 0.6649], ["Ti", 0.9361, 0.0817, 0.2644], ["O", 0.6401, 0.1893, 0.8952], ["Si", 0.9557, 0.5791, 0.7419], ["N", 0.0898, 0.1775, 0.3154], ["O", 0.6687, 0.7627, 0.7008], ["N", 0.4695, 0.7459, 0.864], ["Si", 0.9787, 0.441, 0.4773], ["Si", 0.6275, 0.5035, 0.4487], ["O", 0.6082, 0.5349, 0.1397], ["Si", 0.7135, 0.1697, 0.012], ["Si", 0.446, 0.0821, 0.3681], ["N", 0.2745, 0.5674, 0.387], ["O", 0.9696, 0.6677, 0.8453], ["N", 0.9119, 0.2324, 0.2105], ["O", 0.7524, 0.0628, 0.7497], ["Si", 0.1929, 0.8506, 0.2507], ["O", 0.2808, 0.8493, 0.7796], ["O", 0.2441, 0.5131, 0.1204], ["Si", 0.8027, 0.7792, 0.6769], ["Si", 0.03, 0.2894, 0.2591], ["N", 0.6258, 0.873, 0.8919], ["O", 0.4614, 0.0379, 0.8551], ["O", 0.7189, 0.0162, 0.477], ["O", 0.8555, 0.8356, 0.7868], ["Si", 0.972, 0.8039, 0.8458], ["Si", 0.9165, 0.3471, 0.7085], ["O", 0.5363, 0.0133, 0.302], ["O", 0.0972, 0.497, 0.4996], ["O", 0.5413, 0.6747, 0.3009], ["O", 0.4074, 0.9997, 0.4853], ["O", 0.8812, 0.468, 0.7674], ["Ti", 0.2193, 0.6008, 0.2403], ["O", 0.2699, 0.7375, 0.2066], ["O", 0.2827, 0.9338, 0.1924], ["Si", 0.4692, 0.0319, 0.722], ["O", 0.6536, 0.2633, 0.5538], ["Si", 0.6262, 0.7434, 0.3806], ["N", 0.8629, 0.6505, 0.6456], ["O", 0.235, 0.6579, 0.8844], ["Ti", 0.6832, 0.9814, 0.3263], ["O", 0.6706, 0.7551, 0.0716], ["O", 0.1505, 0.0489, 0.7739], ["O", 0.4974, 0.9031, 0.056], ["Ti", 0.2318, 0.2031, 0.3645], ["N", 0.0021, 0.2865, 0.8016], ["Si", 0.7535, 0.7626, 0.1767], ["O", 0.7277, 0.277, 0.0883], ["N", 0.9396, 0.3573, 0.5751], ["Si", 0.6973, 0.3618, 0.645], ["N", 0.4979, 0.8987, 0.6736], ["O", 0.5798, 0.3534, 0.715], ["Si", 0.2236, 0.8141, 0.5023], ["O", 0.8718, 0.8098, 0.1417], ["O", 0.1944, 0.3029, 0.6888], ["N", 0.3252, 0.3409, 0.3712], ["O", 0.099, 0.3538, 0.1616], ["N", 0.8946, 0.5506, 0.4328], ["O", 0.3487, 0.0755, 0.6779], ["O", 0.9249, 0.9824, 0.392], ["O", 0.3615, 0.7919, 0.5134], ["Si", 0.1152, 0.4762, 0.1047], ["Si", 0.3233, 0.7619, 0.8731], ["Si", 0.4638, 0.8717, 0.5381], ["Si", 0.8522, 0.3199, 0.1197], ["O", 0.7813, 0.6355, 0.229], ["Si", 0.3771, 0.4761, 0.3569], ["O", 0.1453, 0.2489, 0.9363], ["N", 0.1724, 0.8465, 0.3819], ["Ti", 0.9281, 0.5365, 0.2752], ["O", 0.8281, 0.152, 0.9367], ["O", 0.2766, 0.498, 0.6022], ["O", 0.7781, 0.0631, 0.2556], ["Ti", 0.5686, 0.9971, 0.9546], ["Si", 0.2053, 0.4375, 0.6994], ["O", 0.8764, 0.0819, 0.5825], ["N", 0.7126, 0.4727, 0.5638], ["Si", 0.5039, 0.6121, 0.1841], ["N", 0.2057, 0.9274, 0.5926], ["O", 0.9681, 0.006, 0.1397]]}, "structure_after_r2scan": {"lattice_angstrom": [[12.122, -0.019, 0.095], [-0.019, 12.017, 0.121], [0.095, 0.121, 12.015]], "sites_fractional": [["O", 0.6678, 0.0469, 0.0667], ["O", 0.4239, 0.2836, 0.5837], ["N", 0.7021, 0.8278, 0.2894], ["O", 0.9933, 0.3939, 0.3471], ["N", 0.0613, 0.5691, 0.2041], ["O", 0.5643, 0.8393, 0.4553], ["O", 0.0656, 0.8452, 0.7571], ["Si", 0.537, 0.247, 0.6397], ["N", 0.832, 0.4462, 0.176], ["O", 0.5016, 0.2033, 0.4067], ["O", 0.6794, 0.4628, 0.3346], ["N", 0.6796, 0.6438, 0.4636], ["N", 0.0943, 0.5289, 0.7397], ["N", 0.4622, 0.7063, 0.0915], ["Si", 0.206, 0.5732, 0.5119], ["O", 0.2661, 0.4565, 0.8192], ["Si", 0.5636, 0.8134, 0.7733], ["Si", 0.5505, 0.7814, 0.9973], ["O", 0.336, 0.1125, 0.3033], ["Ti", 0.1354, 0.2013, 0.7943], ["O", 0.0836, 0.8378, 0.1667], ["Si", 0.4389, 0.316, 0.4523], ["Ti", 0.364, 0.839, 0.1093], ["Si", 0.7151, 0.512, 0.2134], ["Si", 0.7608, 0.1698, 0.8237], ["O", 0.9306, 0.3269, 0.0153], ["Si", 0.1742, 0.9198, 0.7312], ["O", 0.2908, 0.8325, 0.9851], ["N", 0.0908, 0.4691, 0.966], ["Si", 0.98, 0.8804, 0.0969], ["Si", 0.0371, 0.3352, 0.9341], ["Si", 0.1699, 0.5413, 0.8643], ["O", 0.8333, 0.8596, 0.5701], ["O", 0.991, 0.8574, 0.9641], ["Ti", 0.7293, 0.1217, 0.6091], ["O", 0.2394, 0.1466, 0.5035], ["Si", 0.8536, 0.976, 0.5019], ["N", 0.4932, 0.4517, 0.4426], ["O", 0.41, 0.5259, 0.2351], ["O", 0.1801, 0.6965, 0.5574], ["Si", 0.288, 0.0403, 0.5647], ["N", 0.7868, 0.2758, 0.7259], ["Si", 0.7975, 0.5884, 0.5325], ["N", 0.5648, 0.1145, 0.6625], ["Ti", 0.9373, 0.0791, 0.2618], ["O", 0.6442, 0.1761, 0.9016], ["Si", 0.9566, 0.579, 0.7432], ["N", 0.0924, 0.1778, 0.3187], ["O", 0.6687, 0.7606, 0.7012], ["N", 0.4682, 0.7469, 0.8651], ["Si", 0.9783, 0.4452, 0.4775], ["Si", 0.6262, 0.5061, 0.4521], ["O", 0.6066, 0.5358, 0.1419], ["Si", 0.722, 0.1574, 0.0169], ["Si", 0.4483, 0.0873, 0.3659], ["N", 0.2755, 0.5733, 0.3878], ["O", 0.9696, 0.6667, 0.8461], ["N", 0.9121, 0.2329, 0.2185], ["O", 0.7544, 0.0614, 0.7478], ["Si", 0.1891, 0.85, 0.2487], ["O", 0.2786, 0.8483, 0.7789], ["O", 0.2433, 0.5122, 0.1207], ["Si", 0.8025, 0.7774, 0.6783], ["Si", 0.0296, 0.2892, 0.2646], ["N", 0.6248, 0.8744, 0.8867], ["O", 0.4626, 0.0373, 0.8532], ["O", 0.7195, 0.0148, 0.476], ["O", 0.8538, 0.8331, 0.7879], ["Si", 0.9711, 0.8031, 0.8439], ["Si", 0.9164, 0.3483, 0.7127], ["O", 0.5389, 0.0191, 0.3003], ["O", 0.0956, 0.5032, 0.4958], ["O", 0.5402, 0.673, 0.3038], ["O", 0.4086, 0.0025, 0.4831], ["O", 0.8824, 0.4679, 0.773], ["Ti", 0.219, 0.6, 0.2398], ["O", 0.2643, 0.7383, 0.2022], ["O", 0.2809, 0.9351, 0.1927], ["Si", 0.4684, 0.0288, 0.7202], ["O", 0.6574, 0.2638, 0.5551], ["Si", 0.6251, 0.744, 0.3792], ["N", 0.8632, 0.6496, 0.6464], ["O", 0.234, 0.6572, 0.8875], ["Ti", 0.6838, 0.982, 0.3243], ["O", 0.6702, 0.7569, 0.0682], ["O", 0.1489, 0.0467, 0.7729], ["O", 0.497, 0.9054, 0.0507], ["Ti", 0.234, 0.2063, 0.3634], ["N", 0.0018, 0.2864, 0.805], ["Si", 0.7527, 0.7645, 0.1724], ["O", 0.7313, 0.2655, 0.0916], ["N", 0.9385, 0.3625, 0.5786], ["Si", 0.698, 0.3607, 0.6485], ["N", 0.4963, 0.8961, 0.671], ["O", 0.5791, 0.349, 0.717], ["Si", 0.2232, 0.8146, 0.5011], ["O", 0.8706, 0.8133, 0.1371], ["O", 0.1946, 0.3019, 0.6913], ["N", 0.3255, 0.3448, 0.375], ["O", 0.099, 0.3523, 0.1639], ["N", 0.8929, 0.5526, 0.4313], ["O", 0.3492, 0.0736, 0.6771], ["O", 0.9251, 0.9789, 0.389], ["O", 0.361, 0.7938, 0.5081], ["Si", 0.1155, 0.475, 0.1054], ["Si", 0.3228, 0.7619, 0.8742], ["Si", 0.4627, 0.8722, 0.5355], ["Si", 0.851, 0.3172, 0.1247], ["O", 0.781, 0.6359, 0.2242], ["Si", 0.3766, 0.4804, 0.361], ["O", 0.1428, 0.2458, 0.9381], ["N", 0.1685, 0.8414, 0.3808], ["Ti", 0.9246, 0.5384, 0.2729], ["O", 0.8336, 0.1467, 0.9352], ["O", 0.2749, 0.496, 0.5997], ["O", 0.7811, 0.0628, 0.2531], ["Ti", 0.5739, 0.0002, 0.9487], ["Si", 0.2049, 0.4367, 0.7007], ["O", 0.8756, 0.0843, 0.5761], ["N", 0.7104, 0.4744, 0.5676], ["Si", 0.5033, 0.6136, 0.1864], ["N", 0.2069, 0.9283, 0.59], ["O", 0.9677, 0.0103, 0.1322]]}, "run_times": ["r²SCAN and HSE06 on the channel's crystal in our DFT code (8 atoms): 8 s on 16 vCPUs (Intel Xeon).", "melt, quench and vibrations of the glass with PET-MAD, 6 runs (123 atoms): 1,747 to 1,955 s each on 4 vCPUs (AMD EPYC).", "r²SCAN relaxation of the glass in our DFT code, 6 runs (123 atoms): 165 to 798 s each on 16 vCPUs (Intel Xeon).", "levels of the glass in our DFT code, once with HSE06 and twice with dielectric-dependent PBE0, 6 runs (123 atoms): 426 to 1,666 s each on 16 vCPUs (Intel Xeon).", "melt and quench of the insulator on the channel with PET-MAD, 10 runs (288 atoms): 859 to 1,303 s each on 16 vCPUs (AMD EPYC, Intel Xeon).", "r²SCAN relaxation of the stack in our DFT code, 10 runs (384 atoms): 230 to 464 s each on 16 vCPUs (Intel Xeon)."]}